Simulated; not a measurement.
{"formula": "Y2Cu3AuGe4", "space_group": "P-4m2", "property": "relaxed structure and formation energy", "method": {"name": "r²SCAN", "program": "dft", "known_error": "On alloys and other crystals with few anions or none in our tests, it missed measured formation enthalpies by 0.05 eV per atom and volumes by 1.5% on average. Its competing phases and elements may have used any of our builds. Put on one zero, their energies agreed within 0.13 meV per atom in nine of ten, but about one magnetic run in fifty ended in another state."}, "notes": ["A learned potential took the relaxation's first steps, and DFT finished it. No distortion of lower symmetry was looked for, except any that an order of spins or orbitals brings, so the crystal may be unstable against one.", "The values with spin–orbit coupling rest on a further run, with no atom moved. All the others leave it out.", "The hull is built from a list of measured and predicted phases of these elements, in the same method. Most of those were relaxed by a learned potential and then loosely by DFT, which in a few left the potential's cell as it was.", "In our tests the cohesive energies of 22 transition metals missed by 0.4 eV per atom on average, and a compound carries its elements' errors in proportion.", "The states at the Fermi level are averaged over about 0.1 eV.", "A label such as Cu1 counts that element's sites, in the structure's order.", "The formation energy is relative to hcp Y (ferromagnetic in r²SCAN, unlike the real metal; the moments lower that metal by about 40 meV per Y atom), fcc Cu, fcc Au and diamond Ge.", "Our list of phases has no other structure of this formula, so none was compared."], "structure": {"cell": {"a": 4.137, "c": 10.229}, "sites": [["Y", "2g", 0, 0.5, 0.2523], ["Cu", "1a", 0, 0, 0], ["Cu", "2g", 0, 0.5, 0.6287], ["Au", "1b", 0.5, 0.5, 0], ["Ge", "1c", 0.5, 0.5, 0.5], ["Ge", "1d", 0, 0, 0.5], ["Ge", "2g", 0, 0.5, 0.8562]], "relaxed_in": "r²SCAN", "before_relaxation": {"source": "a calculated one from the Alexandria database", "space_group": "P-4m2", "cell": {"a": 4.2, "c": 10.209}, "sites": [["Y", "2g", 0, 0.5, 0.254], ["Cu", "1a", 0, 0, 0], ["Cu", "2g", 0, 0.5, 0.6276], ["Au", "1b", 0.5, 0.5, 0], ["Ge", "1c", 0.5, 0.5, 0.5], ["Ge", "1d", 0, 0, 0.5], ["Ge", "2g", 0, 0.5, 0.8567]]}}, "values": {"formation_energy_eV_per_atom": -0.499, "energy_above_hull_meV_per_atom": 60, "cohesive_energy_eV_per_atom": 4.38, "band_gap_eV": 0.0, "states_at_fermi_level_per_eV_per_atom": 0.36, "unenhanced_sommerfeld_coefficient_mJ_per_K2_per_mol_of_atoms": 0.85, "density_g_per_cm3": 8.12, "volume_Å3_per_atom": 17.51, "magnetic_order": "none", "formation_energy_with_spin_orbit_eV_per_atom": -0.505, "band_gap_with_spin_orbit_eV": 0.0, "states_at_fermi_level_with_spin_orbit_per_eV_per_atom": 0.36, "dimensions_of_bonding": 3, "is_polar": false, "nearest_neighbours_Å": {"Cu–Ge": 2.33, "Au–Ge": 2.54, "Y–Ge": 3.13}, "neighbours": {"Y": "8 Ge (4 at 3.13 and 4 at 3.27 Å), 6 Cu (4 at 3.17 and 2 at 3.31 Å) and 2 Au at 3.31 Å", "Cu1": "4 Ge at 2.54 Å, 4 Au at 2.93 Å and 4 Y at 3.31 Å", "Cu2": "5 Ge (1 at 2.33 and 4 at 2.45 Å) and 4 Y at 3.17 Å", "Au": "4 Ge at 2.54 Å, 4 Cu at 2.93 Å and 4 Y at 3.31 Å", "Ge1 and Ge2": "4 Cu at 2.45 Å, 4 Ge at 2.93 Å and 4 Y at 3.27 Å [distorted cuboctahedron]", "Ge3": "3 Cu (1 at 2.33 and 2 at 2.54 Å), 2 Au at 2.54 Å and 4 Y at 3.13 Å"}, "shortest_distances_of_other_pairs_Å": {"Cu–Cu": 3.94}, "lowest_mixture_of_other_formulas": [{"formula": "YCu2Ge2", "space_group": "I4/mmm", "share_of_atoms": 0.75, "formation_energy_eV_per_atom": -0.552, "structure_is_from": "the Materials Project"}, {"formula": "YAu2Ge", "space_group": "Pnma", "share_of_atoms": 0.2, "formation_energy_eV_per_atom": -0.725, "structure_is_by_analogy": true}, {"formula": "Ge", "share_of_atoms": 0.05}], "energy_above_that_mixture_meV_per_atom": 60}, "notes_on_the_results": {"notes": ["No lower state came from starting with parallel or opposed spins."]}, "run_times": {"relaxation_and_ground_state": ["The learned potential PET-MAD, first guess at the structure, which DFT may not use (10 atoms): 14 s on 4 vCPUs (AMD EPYC).", "r²SCAN single point, 10 runs: from 8 s (10 atoms, 196 k-points, light settings) to 41 s (20 atoms, 98 k-points, spin-polarised, light settings) on 4 vCPUs (AMD EPYC), summing to 3.1 min.", "r²SCAN single point, 2 runs (20 atoms, 108 k-points, spin-polarised, light settings): 14 to 26 s each on 16 vCPUs (AMD EPYC).", "r²SCAN relaxation (10 atoms, 256 k-points, 5 steps): 10 s on 16 vCPUs (AMD EPYC).", "r²SCAN single point with band energies (10 atoms, 256 k-points, bands at 126 k-points): 12 s on 16 vCPUs (AMD EPYC).", "r²SCAN single point with density of states (10 atoms, 147 k-points, 1,176-point k-mesh for the density of states): 27 s on 4 vCPUs (AMD EPYC).", "r²SCAN+SOC single point with density of states (10 atoms, 147 k-points, 1,176-point k-mesh for the density of states): 36 s on 16 vCPUs (AMD EPYC).", "Together these used 41 vCPU-minutes."]}}